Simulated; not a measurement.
{"material": "amorphous SiO₂/largely crystalline HfO₂ with an oxide layer of 50% In and 50% Th", "family": "dipole layers between amorphous silica and largely crystalline hafnia", "design": {"dopant": "Th", "codopant": "In", "share": 50}, "added_cations_1e14_per_cm2": {"In": 3.63, "Th": 3.63}, "method": "Learned potentials made this structure. NEP89 quenched the two films, and PET-MAD relaxed them, and then, with every mass set to 25 u, melted the middle of the stack at 5000 K, held it at 3200 K for 4.5 ps, cooled it to 1400 K in 9 ps and then to 100 K, and relaxed it. r²SCAN at 500 eV (PAW, Γ point, dipole correction) then relaxed it for up to 12 steps, towards 0.12 eV/Å. Atoms tagged 0 stayed where the potentials put them, and those tagged 2 moved as one body. The undoped stacks' and crystalline oxides' values were calculated beforehand in the DFT code, with the same PAW files. A threshold shift is the vacuum step of a blank, which is the same stack with a layer of HfO₂, less this stack's.", "check_against_measurements": "This method missed its check: for six elements, differences between mean shifts were 0.32 V off, where 0.25 was allowed and predicting no change gives 0.44. That supports a large change's direction, and not its size. The other quantities are unchecked. No measured shift was compared for In. No measured shift was compared for Th.", "limits": "There is no silicon channel, gate metal or fixed charge, and the layer was put at the interface by hand. The potentials have no explicit long-range electrostatics. PET-MAD's energies favour large dipoles more than r²SCAN's do, so it probably exaggerates differences between layers. The slab's free faces can set its gap. The melt's height is fixed by an assumed volume for each oxide, which the added thickness mostly repeats.", "note": "This is one small glass. Its step scatters from glass to glass by 0.6 to 1.2 V, depending on the layer, so only the mean of many is a prediction. A state's shares are as the DFT code divides it among the atoms, and another division would give other shares.", "zero_of_the_shifts": "The blank only adds HfO₂ to HfO₂, which should shift nothing, yet its vacuum step lies 0.26 ± 0.05 V from that of the stack with no layer, for an unknown cause. So the zero of these shifts is unsure by about that much, and those from the blank were mostly more negative than the measured ones. This layer's mean shift is negative from the blank and positive from the stack with no layer, so the calculation doesn't show which way it moves a threshold.", "threshold_shift_of_all_cells_V": {"mean": -0.2, "standard_error": 0.065, "cells": 126, "mean_from_the_stack_with_no_layer": 0.063}, "r2SCAN": {"vacuum_step_hafnia_less_silica_eV": -0.643, "slab_gap_eV": 3.03, "highest_filled_state_shares": {"O": 0.95, "Si": 0.0, "Hf": 0.05, "In": 0.0, "Th": 0.0}, "lowest_empty_state_shares": {"O": 0.56, "Si": 0.05, "Hf": 0.03, "In": 0.32, "Th": 0.04}, "threshold_shift_V": -0.333, "largest_force_left_eV_per_angstrom": 0.082, "dopants": {"In": {"effective_coordination_number": 4.35, "oxygen_bond_angstrom": 2.1, "share_of_its_oxygens_on_Si": 0.59, "share_of_its_oxygens_on_Hf": 0.35}, "Th": {"effective_coordination_number": 5.4, "oxygen_bond_angstrom": 2.311, "share_of_its_oxygens_on_Si": 0.54, "share_of_its_oxygens_on_Hf": 0.46}}, "Si_O_Si_bridges": 39, "oxygens_on_one_Si": 18, "O_O_bonds": 0}, "structure_from_the_learned_potentials": {"cell_angstrom": [10.5, 10.5, 30.0], "elements": "O O O O O O Si O Si Si Si O O O O O Si Si Si O O O O O O Si Si Si O O O Si O O O O Si O O O O Si O O O O Si Si O O Si Si O O Si O O O O O Si Si Si Si O O O Si O O O Si O O Hf O O Hf O Hf O O O Hf O Hf O O O O Hf O Hf Hf Hf Hf O O O O O O Hf O O O Hf O Hf O O O O Hf O O Hf Hf O O O Hf O O Hf O Hf O O O Hf Hf O O O Hf Hf O O O O Hf O O O O O O In O In O Th O In O O Th In O O Th O O O Th", "tags": "1011100110110100010100100110001000010111100100001000111100111110010101012111221222212211122121112112112221111211222212122112211221112212211122211111111111111111111111", "positions_angstrom": [[7.791, 2.714, 9.882], [5.072, 6.774, 6.759], [5.45, 6.514, 10.289], [7.207, 4.385, 11.538], [1.428, 1.017, 12.299], [7.881, 7.636, 6.422], [1.552, 8.604, 6.764], [6.11, 9.031, 11.025], [4.423, 5.323, 9.995], [4.148, 9.952, 6.597], [6.632, 0.109, 11.333], [3.401, 5.573, 11.196], [2.979, 3.093, 6.666], [3.458, 6.056, 18.4], [3.766, 5.393, 8.489], [9.77, 1.144, 8.854], [4.413, 2.364, 6.898], [5.632, 7.247, 15.142], [8.202, 1.289, 9.258], [5.188, 3.892, 10.118], [1.189, 4.68, 8.248], [5.832, 3.13, 6.59], [9.509, 1.498, 11.683], [2.469, 7.542, 7.629], [9.342, 5.638, 5.701], [1.837, 5.678, 11.567], [2.95, 0.333, 12.153], [9.357, 4.074, 6.148], [6.7, 7.83, 8.614], [0.802, 9.751, 7.628], [1.13, 6.427, 10.264], [0.252, 5.694, 9.109], [4.373, 0.968, 6.05], [9.897, 6.681, 8.109], [2.63, 5.498, 6.166], [7.843, 6.985, 11.11], [3.447, 0.871, 9.051], [5.99, 1.65, 11.258], [0.519, 10.051, 10.333], [5.544, 4.653, 16.826], [9.305, 5.148, 12.679], [7.42, 2.819, 6.87], [1.883, 1.278, 8.868], [3.466, 10.476, 18.575], [0.444, 3.66, 6.06], [4.423, 2.023, 8.486], [1.805, 4.212, 6.791], [0.62, 0.262, 8.867], [2.766, 9.329, 12.684], [3.784, 10.035, 8.19], [9.432, 7.019, 6.569], [6.34, 7.835, 7.036], [10.034, 9.579, 12.689], [9.489, 5.056, 10.058], [6.541, 7.658, 10.222], [3.308, 3.949, 15.328], [8.34, 2.939, 5.462], [7.462, 1.465, 7.803], [5.765, 8.448, 14.06], [3.569, 0.488, 10.642], [4.878, 4.349, 15.342], [8.461, 5.414, 11.288], [2.106, 6.64, 17.744], [3.541, 6.37, 7.214], [8.438, 3.956, 7.546], [7.754, 0.047, 10.148], [2.795, 9.296, 5.892], [6.488, 3.149, 10.731], [5.598, 9.187, 6.472], [7.031, 0.044, 12.886], [0.24, 7.899, 6.025], [0.051, 0.267, 11.728], [7.791, 3.051, 22.52], [8.962, 1.259, 20.874], [9.939, 4.738, 18.876], [4.999, 5.839, 14.612], [7.79, 10.052, 22.521], [3.952, 1.297, 23.017], [1.242, 1.326, 20.608], [1.287, 6.546, 24.112], [7.834, 1.299, 24.478], [10.319, 6.548, 22.719], [10.318, 3.048, 22.721], [10.26, 1.417, 19.301], [2.581, 4.797, 24.489], [1.287, 3.046, 24.113], [3.804, 1.286, 13.175], [0.484, 0.873, 17.406], [6.152, 9.998, 18.8], [7.834, 4.798, 24.476], [6.541, 3.046, 24.107], [9.007, 8.325, 20.796], [9.204, 4.797, 23.005], [10.077, 8.135, 19.096], [7.542, 3.017, 20.424], [7.513, 10.017, 20.338], [0.141, 1.296, 24.533], [6.39, 4.757, 20.679], [3.179, 0.755, 15.706], [5.395, 1.296, 24.538], [6.256, 3.106, 18.842], [8.68, 6.47, 18.875], [1.287, 10.046, 24.113], [0.14, 4.798, 24.535], [2.541, 6.55, 22.531], [0.569, 3.224, 14.292], [9.544, 10.022, 16.585], [5.681, 1.185, 16.87], [5.179, 1.353, 18.814], [10.317, 10.046, 22.722], [0.924, 3.448, 19.239], [3.718, 2.916, 18.731], [5.065, 10.046, 22.726], [6.541, 6.545, 24.106], [2.582, 1.3, 24.49], [5.394, 8.295, 24.538], [4.9, 4.63, 19.077], [9.204, 1.297, 23.005], [3.645, 8.523, 20.735], [2.539, 3.051, 22.53], [7.792, 6.55, 22.52], [7.421, 6.487, 20.48], [1.554, 5.982, 16.388], [2.582, 8.299, 24.487], [3.954, 8.296, 23.016], [6.461, 8.235, 20.554], [2.124, 10.209, 16.979], [5.394, 4.796, 24.538], [7.833, 8.298, 24.475], [0.973, 9.524, 19.369], [2.531, 10.161, 20.466], [2.558, 2.974, 20.386], [0.14, 8.295, 24.535], [5.065, 3.046, 22.726], [6.152, 6.325, 18.738], [6.541, 10.045, 24.107], [9.205, 8.296, 23.005], [9.032, 4.764, 20.764], [3.791, 1.301, 20.832], [6.462, 1.268, 20.515], [5.066, 6.546, 22.724], [3.952, 4.796, 23.017], [2.539, 10.052, 22.531], [9.319, 4.904, 16.857], [5.673, 3.084, 14.644], [0.79, 9.676, 15.476], [2.44, 8.224, 17.475], [8.952, 10.237, 18.703], [2.441, 2.334, 14.473], [9.9, 7.484, 14.381], [10.302, 3.23, 12.298], [7.272, 6.899, 15.365], [0.092, 5.43, 14.896], [3.732, 4.576, 20.784], [1.146, 8.505, 13.633], [5.067, 7.859, 16.508], [8.928, 2.931, 18.864], [5.594, 0.879, 14.836], [7.39, 5.733, 17.082], [1.429, 4.126, 11.62], [8.044, 10.097, 15.319], [4.774, 8.221, 18.724], [1.526, 6.453, 12.983], [0.841, 6.476, 18.845], [9.696, 8.219, 17.168], [8.013, 8.536, 13.663]]}, "structure_after_r2SCAN": {"cell_angstrom": [10.5, 10.5, 30.0], "elements": "O O O O O O Si O Si Si Si O O O O O Si Si Si O O O O O O Si Si Si O O O Si O O O O Si O O O O Si O O O O Si Si O O Si Si O O Si O O O O O Si Si Si Si O O O Si O O O Si O O Hf O O Hf O Hf O O O Hf O Hf O O O O Hf O Hf Hf Hf Hf O O O O O O Hf O O O Hf O Hf O O O O Hf O O Hf Hf O O O Hf O O Hf O Hf O O O Hf Hf O O O Hf Hf O O O O Hf O O O O O O In O In O Th O In O O Th In O O Th O O O Th", "tags": "1011100110110100010100100110001000010111100100001000111100111110010101012111221222212211122121112112112221111211222212122112211221112212211122211111111111111111111111", "positions_angstrom": [[7.801, 2.694, 9.911], [5.072, 6.774, 6.759], [5.507, 6.425, 10.259], [7.192, 4.354, 11.547], [1.486, 0.9, 12.253], [7.881, 7.636, 6.422], [1.552, 8.604, 6.764], [6.119, 8.972, 10.978], [4.449, 5.263, 9.978], [4.148, 9.952, 6.597], [6.668, 0.034, 11.303], [3.428, 5.526, 11.167], [2.979, 3.093, 6.666], [3.709, 5.647, 18.203], [3.766, 5.393, 8.489], [9.77, 1.144, 8.854], [4.413, 2.364, 6.898], [5.884, 6.842, 14.972], [8.202, 1.289, 9.258], [5.193, 3.822, 10.117], [1.189, 4.68, 8.248], [5.832, 3.13, 6.59], [9.555, 1.372, 11.688], [2.469, 7.542, 7.629], [9.342, 5.638, 5.701], [1.856, 5.574, 11.484], [3.01, 0.224, 12.111], [9.357, 4.074, 6.148], [6.7, 7.83, 8.614], [0.802, 9.751, 7.628], [1.131, 6.429, 10.254], [0.252, 5.694, 9.109], [4.373, 0.968, 6.05], [9.897, 6.681, 8.109], [2.63, 5.498, 6.166], [7.879, 6.912, 11.089], [3.447, 0.871, 9.051], [6.031, 1.58, 11.278], [0.532, 9.975, 10.278], [5.866, 4.292, 16.714], [9.377, 4.992, 12.606], [7.42, 2.819, 6.87], [1.883, 1.278, 8.868], [3.748, 10.053, 18.441], [0.444, 3.66, 6.06], [4.423, 2.023, 8.486], [1.805, 4.212, 6.791], [0.62, 0.262, 8.867], [2.834, 9.187, 12.523], [3.784, 10.035, 8.19], [9.432, 7.019, 6.569], [6.34, 7.835, 7.036], [10.147, 9.422, 12.626], [9.48, 5.026, 9.995], [6.562, 7.594, 10.212], [3.655, 3.474, 15.401], [8.34, 2.939, 5.462], [7.462, 1.465, 7.803], [5.947, 8.02, 13.862], [3.621, 0.466, 10.614], [5.169, 3.98, 15.256], [8.491, 5.309, 11.261], [2.365, 6.24, 17.534], [3.541, 6.37, 7.214], [8.438, 3.956, 7.546], [7.754, 0.008, 10.091], [2.795, 9.296, 5.892], [6.487, 3.097, 10.766], [5.598, 9.187, 6.472], [7.126, -0.11, 12.829], [0.24, 7.899, 6.025], [0.108, 0.15, 11.701], [8.076, 2.655, 22.363], [9.233, 0.88, 20.715], [10.184, 4.377, 18.736], [5.172, 5.457, 14.503], [8.076, 9.656, 22.363], [4.237, 0.902, 22.86], [1.506, 0.918, 20.404], [1.572, 6.151, 23.955], [8.12, 0.904, 24.32], [10.604, 6.153, 22.561], [10.603, 2.652, 22.563], [10.498, 1.092, 19.141], [2.867, 4.401, 24.331], [1.572, 2.651, 23.956], [3.861, 1.112, 13.173], [0.667, 0.534, 17.26], [6.432, 9.624, 18.654], [8.119, 4.403, 24.318], [6.827, 2.65, 23.95], [9.304, 7.95, 20.65], [9.49, 4.402, 22.848], [10.321, 7.765, 18.92], [7.79, 2.636, 20.281], [7.784, 9.629, 20.198], [0.426, 0.901, 24.376], [6.652, 4.37, 20.548], [3.329, 0.402, 15.675], [5.68, 0.9, 24.381], [6.488, 2.71, 18.727], [8.929, 6.116, 18.74], [1.573, 9.65, 23.956], [0.425, 4.402, 24.377], [2.826, 6.155, 22.374], [0.762, 3.088, 14.205], [9.717, 9.654, 16.454], [5.876, 0.882, 16.78], [5.424, 0.957, 18.725], [10.602, 9.651, 22.564], [1.16, 3.094, 19.129], [3.951, 2.522, 18.594], [5.35, 9.651, 22.568], [6.826, 6.15, 23.949], [2.867, 0.904, 24.332], [5.679, 7.9, 24.381], [5.147, 4.235, 18.934], [9.49, 0.902, 22.848], [3.913, 8.14, 20.57], [2.825, 2.656, 22.372], [8.077, 6.155, 22.363], [7.677, 6.102, 20.354], [1.77, 5.593, 16.189], [2.867, 7.904, 24.33], [4.239, 7.901, 22.858], [6.731, 7.857, 20.411], [2.3, 9.802, 16.934], [5.679, 4.401, 24.381], [8.119, 7.903, 24.317], [1.307, 9.104, 19.078], [2.788, 9.766, 20.311], [2.809, 2.592, 20.238], [0.425, 7.9, 24.378], [5.35, 2.651, 22.568], [6.39, 5.948, 18.634], [6.827, 9.65, 23.95], [9.49, 7.901, 22.847], [9.299, 4.4, 20.612], [4.051, 0.9, 20.676], [6.733, 0.878, 20.401], [5.351, 6.15, 22.566], [4.237, 4.401, 22.859], [2.825, 9.657, 22.374], [9.506, 4.559, 16.744], [6.022, 2.805, 14.494], [0.985, 9.348, 15.381], [2.743, 7.813, 17.242], [9.231, 9.827, 18.577], [2.516, 2.039, 14.596], [10.013, 7.334, 14.249], [10.457, 3.075, 12.25], [7.529, 6.472, 15.129], [0.104, 5.273, 14.83], [3.987, 4.19, 20.631], [1.281, 8.308, 13.53], [5.446, 7.465, 16.382], [9.161, 2.58, 18.704], [5.724, 0.639, 14.758], [7.616, 5.46, 16.96], [1.424, 4.034, 11.35], [8.202, 9.767, 15.222], [5.041, 7.838, 18.577], [1.576, 6.257, 12.936], [1.098, 6.115, 18.643], [9.877, 7.828, 17.0], [8.147, 8.306, 13.49]]}, "run_times": ["melt and quench of 2 cells with the learned potential PET-MAD, 64 runs (166 atoms): 2,127 to 7,478 s each on 4 vCPUs (AMD EPYC, Intel Xeon).", "r²SCAN relaxation, 128 runs (166 atoms): 109 to 1,569 s each on 16 vCPUs (AMD EPYC, Intel Xeon).", "HSE06 single point, 4 runs (166 atoms): 486 to 1,029 s each on 16 vCPUs (AMD EPYC, Intel Xeon)."]}